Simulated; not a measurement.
{"material": "amorphous HfSiO₄", "defect": "La in place of Hf", "method": "These results are calculated by density functional theory, in the hybrid HSE06 unless a key names another functional. The film is modelled by 6 periodic cells, with no surface, which were chosen from 8 for a low energy, a wide gap and few dangling bonds. First the learned potential PET-MAD-S 1.6 quenched them from the melt at about 70 K/ps, with springs to keep hot anions from pairing. r²SCAN then aged each by keeping whichever of over 100 local disturbances lowered it, and r²SCAN+rVV10 relaxed it to zero stress. Plain r²SCAN then relaxed its atoms once more. Each site is a random Hf atom of a cell. The film only relaxes about the defect, and isn't melted or annealed with it, so an impurity that was there during growth may be bonded otherwise. Our plane-wave PAW DFT code relaxed each charge at fixed volume and spin, first in r²SCAN (500 eV) from distorted starts and from the neighbouring charges' structures, and then in HSE06 (450 eV) from the best of those, at Γ. Spin–orbit coupling and zero-point motion are left out. Charged cells have Kumagai and Oba's correction, and vertical levels that of Gake et al., both in our own code, with the film's dielectric constants from perturbation theory in r²SCAN, at Γ in one to three of its cells.", "known_error": "In our tests, mostly on vacancies, H and main-group guests in oxides and nitrides, a site's thermodynamic level in HSE06 moved by 0.05 eV in VASP at the same structures (root mean square), by 0.2 in a cell four times as large, and by 0.2 with 60% more starts, which moved a mean of six sites by 0.1. Most hardly moved, and a few by 1 eV or more. Those starts moved HSE06's vertical levels by 0.4 eV, and formation energies in both HSE06 and r²SCAN by 0.2, apart from two sites in Si₃N₄. Where we compared them, HSE06's gaps of such cells lay from about 1.5 eV under measured ones (SiO₂ and AlN) to about 1 over (Nb₂O₅), so whether a level near an edge is in a real film's gap isn't settled.", "check_against_measurements": "In HSE06, eleven vertical levels in amorphous oxides were 0.9 eV from measured absorption, photoemission and detrapping energies (root mean square), which misses our bar of 0.6, though an absorption also has the attraction that these leave out. The error in a change was 1.2 eV, against 2.1 for predicting none. HSE06's thermodynamic levels in two silicate glasses failed against redox potentials in melts: under 80% of pairs were in order, and changes were worse than predicting none. A melt compensates each charge and these cells don't, and the errors follow the defect's charge, by about 1 eV for each unit.", "definitions": "A level is the Fermi level at which two relaxed charges are equal in energy, whatever barrier lies between them. A vertical level keeps the atoms of its first charge, and has no attraction between electron and hole. Each method's edges are its own highest filled and lowest empty levels of the same cell with nothing added. They can be tail states, and they and the film's own traps can lie on the miscoordinated atoms that a fast quench leaves. U is the level at which a charge gains an electron less that at which it loses one. It is given only at sites where every carrier is on or beside the defect, and the spin on the La changes in both steps with no bond between anions made or broken, so its mean needn't be the difference of the mean levels. A carrier counts as spread if under about half of it lies in a sphere of 15 atoms' volume. So small a cell can't hold a shallow, hydrogen-like state. A state with no unpaired electron is spin-restricted. Each method has its own state of each charge, which is the lowest that it found, except that one with a spread carrier has to be 0.7 eV lower to count, and one with a carrier trapped elsewhere 0.5 eV. Charges that weren't tried can be lower, as the film itself can trap further carriers. A bond is any contact within 0.45 Å of the covalent radii's sum that no third atom bridges at over 80°. Formation energies have the Fermi level at the method's own valence edge, and exchange atoms with double hcp La and hcp Hf. They leave out what the glass itself gained, where undoing the defect shows a gain. If the La held all the change, its formal valence would be the charge plus 4.", "charges_tried": ["0", "−1"], "sites": 6, "levels": [{"charges": "0/−1", "above_valence_edge_in_hse06_ev": {"mean": 1.47, "standard_deviation": 0.35, "sites": 6}, "below_conduction_edge_in_hse06_ev": {"mean": 4.47, "standard_deviation": 0.36, "sites": 6}, "above_valence_edge_by_site_in_hse06_ev": [1.44, 1.76, 1.16, 1.14, 2.01, 1.3], "above_valence_edge_where_all_carriers_are_on_or_beside_the_defect_in_hse06_ev": {"mean": 1.59, "standard_deviation": 0.37, "sites": 4}, "above_valence_edge_in_r2scan_ev": {"mean": 0.76, "standard_deviation": 0.28, "sites": 6}, "notes_on_hse06": ["At 4 of the 6 sites the spin changes on the atoms beside the La, and hardly on the La itself.", "At 2 of the 6 sites a carrier lies mainly on the film's atoms beyond the defect's first neighbours at charge 0, in a trap that the film has anyway or that the defect made."]}], "vertical_levels": [{"from_charge": "0", "to_charge": "−1", "above_valence_edge_in_hse06_ev": {"mean": 3.53, "standard_deviation": 0.44, "sites": 4}, "below_conduction_edge_in_hse06_ev": {"mean": 2.44, "standard_deviation": 0.47, "sites": 4}, "above_valence_edge_by_site_in_hse06_ev": [3.31, 3.61, 3.08, null, 4.1, null], "notes_on_hse06": ["At 2 of the 6 sites there is no value, as a carrier lay away from the defect, the orbital nearest the gap wasn't the defect's, the changed state wasn't found on it, or a calculation failed. The mean leaves such sites out."]}, {"from_charge": "−1", "to_charge": "0", "above_valence_edge_in_hse06_ev": {"mean": 0.25, "standard_deviation": 0.05, "sites": 2}, "below_conduction_edge_in_hse06_ev": {"mean": 5.72, "standard_deviation": 0.01, "sites": 2}, "above_valence_edge_by_site_in_hse06_ev": [null, 0.28, null, null, 0.21, null], "notes_on_hse06": ["At 4 of the 6 sites there is no value, as a carrier lay away from the defect, the orbital nearest the gap wasn't the defect's, the changed state wasn't found on it, or a calculation failed. The mean leaves such sites out."]}], "states_in_hse06": [{"charge": "0", "sites_by_where_its_carriers_lie": {"on or beside the defect": 4, "some trapped elsewhere in the film": 2}, "sites_where_it_is_the_lowest_of_the_charges_tried_somewhere_in_the_gap": 6, "sites_by_unpaired_electrons": {"1": 6}, "sites_by_element_with_most_spin": {"O": 6}, "the_guests_spin_and_bonds_are_of": "the 4 of these sites with no carrier elsewhere", "spin_on_the_added_La_where_the_state_has_unpaired_electrons": {"mean": 0.0, "standard_deviation": 0.01, "sites": 4}, "bonds_of_the_added_La": {"O": {"mean_number": 6.5, "mean_length_angstrom": 2.42}}, "formation_energy_in_r2scan_ev": {"mean": 2.47, "standard_deviation": 0.63, "sites": 6}}, {"charge": "−1", "sites_where_it_is_the_lowest_of_the_charges_tried_somewhere_in_the_gap": 6, "sites_by_unpaired_electrons": {"0": 6}, "bonds_of_the_added_La": {"O": {"mean_number": 6.8, "mean_length_angstrom": 2.43}}, "formation_energy_in_r2scan_ev": {"mean": 3.23, "standard_deviation": 0.69, "sites": 6}}], "film": {"cells": 6, "atoms_in_a_cell": {"Hf": 18, "O": 72, "Si": 18}, "atoms_of_all_its_cells_by_number_of_bonds_in_r2scan": {"Hf": {"5": 20, "6": 59, "7": 25, "8": 4}, "O": {"2": 219, "3": 196, "4": 17}, "Si": {"4": 107, "5": 1}}, "density_in_r2scan_rvv10_g_per_cm3": 5.42, "static_dielectric_constant_in_r2scan": 9.19, "electronic_dielectric_constant_in_r2scan": 3.09, "gap_in_hse06_ev": 5.94, "gap_in_r2scan_ev": 4.77, "cells_found_to_trap_one_hole_stably_with_nothing_added_in_hse06": "6 of 6", "level_of_that_hole_above_valence_edge_in_hse06_ev": {"mean": 0.82, "standard_deviation": 0.19, "sites": 6}, "cells_found_to_trap_one_electron_stably_with_nothing_added_in_hse06": "6 of 6", "level_of_that_electron_above_valence_edge_in_hse06_ev": {"mean": 5.36, "standard_deviation": 0.13, "sites": 6}}, "run_times": ["a batch of r²SCAN relaxations in our DFT code, 54 runs (108 atoms): 13 to 609 s each on 16 vCPUs (AMD EPYC).", "a batch of HSE06 relaxations in our DFT code, 26 runs (108 atoms): 52 to 1,314 s each on 16 vCPUs (AMD EPYC).", "a batch of HSE06 single points in our DFT code, 4 runs (108 atoms): 48 to 198 s each on 16 vCPUs (AMD EPYC)."]}